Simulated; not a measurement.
{"formula": "Al2(CN2)3", "space_group": "R-3c", "property": "point defect", "of": {"defect": "Ti on Al's site"}, "method": {"name": "HSE06 supercell at one k-point, with the atoms held where r²SCAN left them after a search in PBEsol, and corrected for its size", "program": "VASP 6.6.1, with our DFT code for the band gap and the permittivities, and pydefect 0.10.1 for the correction", "known_error": "Twelve levels of V to Ni in five semiconductors, none an oxide or halide, lay 0.2 eV too near the valence band on average and up to 0.75."}, "notes": ["Charges from +1 to −3 were calculated, in a supercell of 88 atoms whose images lie 10.9 Å apart. There, at one mean-value k-point, away from Γ, VASP relaxed 23 defect structures with PBEsol, and then, with r²SCAN, the best at each charge that the defect held. A relaxation stops, often at its first step in the second functional, once it is predicted to gain under 4 meV more in the first or 8 meV in the second, and that gain is counted. One that runs out of steps may have up to 50 meV left. The size correction (after Kumagai and Oba) uses a static permittivity of 5.9 to 14.1 by axis.", "VASP then ran HSE06 on four of the defect's structures and on the perfect cell, with the atoms held. Those are the states that were stable in r²SCAN or might become so, with any other spin that lay lowest in PBEsol but that neither of the two could hold, and the hybrid hasn't tested any other charge. The valence-band top is the perfect cell's highest level, moved by r²SCAN's step from its k-point to the true top, and the gap of 4.2 eV is HSE06's by our DFT code.", "Where Ti has a partly filled d or f shell, its levels are less sure, since its structures and spins come from semilocal functionals, and a hybrid too can misplace such a shell.", "Each charge's spin was chosen at a k-point that splits degenerate levels, and in PBEsol unless another came close there, so a higher one may be the true one. Only the nearest neighbours are listed, so longer bonds may be left out.", "The remaining notes are on the crystal's structure and ground state.", "The gap in r²SCAN is typically 20 to 30% too narrow, by our tests."], "caution": "Some of these results are doubtful; see the notes after them.", "structure": {"cell": {"a": 5.429, "c": 27.472}, "sites": [["Al", "12c", 0, 0, 0.1652], ["C", "18e", 0.3137, 0, 0.25], ["N", "36f", 0.001, 0.3874, 0.54]], "relaxed_in": "r²SCAN", "starting_structure": "a calculated one from the Alexandria database"}, "values": {"host_band_gap_eV": 4.17, "stable_charges": [1, 0, -1], "transition_levels": [{"charges": "+1/0", "above_valence_band_eV": 1.86, "below_conduction_band_eV": 2.32}, {"charges": "0/-1", "above_valence_band_eV": 3.88, "below_conduction_band_eV": 0.29}]}, "ground_state": {"method": "r²SCAN", "program": "our DFT code", "energy_above_hull_meV_per_atom": 70, "magnetic_order": "none"}, "notes_on_the_results": {"notes": ["As the Fermi level rises through the gap, the defect's charge goes from +1 to 0, then −1. (+1/0) lies 1.86 eV above the valence-band top and 2.32 eV below the conduction-band bottom. (0/−1) lies 3.88 eV above the valence-band top and 0.29 eV below the conduction-band bottom.", "Counting from the valence-band top, the study from r²SCAN's energies, in the same gap, has (+1/0) at 2.27 eV; (0/−1) at 3.85 eV.", "At a charge of +1, it has 6 N at 2.04 to 2.07 Å, where Al had 6 N at 1.98 to 2.04 Å. At a charge of 0, with one unpaired electron and 94% of the atoms' spin on one Ti, it has 6 N at 2.10 to 2.14 Å, where Al had 6 N at 1.98 to 2.04 Å. At a charge of −1, with two unpaired electrons and 87% of the atoms' spin on one Ti, it has 6 N at 2.15 to 2.21 Å, where Al had 6 N at 1.98 to 2.04 Å.", "In HSE06 some of the charge is in a band at a charge of −3, so that state is left out.", "In r²SCAN another spin lay about as low at a charge of −1. The hybrid may not have been run with that spin, so such a charge may be more stable than it seems here.", "HSE06 often makes so wide a gap too narrow, by a few tenths of an eV or, in the widest, by over 2 eV, so levels may lie further from one edge or both than is given, and one just inside the true gap may be missed."]}, "run_times": {"this_property": ["Our DFT code, r²SCAN single point (22 atoms, 49 k-points): 4 s on 4 vCPUs (AMD EPYC 9R45).", "Our DFT code, HSE06 single point with band energies (22 atoms, 25 k-points, bands at 2 k-points): 28 s on 16 vCPUs (AMD EPYC).", "Our DFT code, r²SCAN single point with band energies (22 atoms, 108 k-points, bands at 4 k-points): 8 s on 4 vCPUs (AMD EPYC).", "Our DFT code, r²SCAN DFPT Γ-point phonons, permittivity and Born charges with their ground state (22 atoms, 49 k-points, further k-points of its own for the field's response): 25 s on 16 vCPUs (AMD EPYC).", "pydefect, finite-size charge corrections, 30 runs: 2 s each on 4 vCPUs (AMD EPYC), summing to 60 s.", "Its runs, timed or not, include those on the perfect crystal, and the semilocal search for the defect's structures."]}}